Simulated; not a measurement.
{"formula": "Mg30MnVO32", "space_group": "P4/mmm", "property": "effective masses", "method": {"name": "r²SCAN+U without spin–orbit coupling or phonons, as the bare bands' conductivity masses, averaged over each edge's carriers at 300 K", "program": "The DFT code and BoltzTraP2 26.3.1"}, "notes": ["A carrier's mass is the harmonic mean over directions.", "The distance to the next band is the least at one k-point, among the states within 0.1 eV of the edge.", "A density-of-states mass is that of one band with both spins which would hold as many carriers.", "The moments are held in their order, which a real crystal may have lost at 300 K. Another order, even of nearly the same energy, can halve or double a heavy mass.", "Values are capped at 50 mₑ. A heavier mass is only rough, and the interpolation's noise can make it far too light.", "The calculated cell is nearly 32 copies of a smaller one. That folds the bands, so the next band can be the same one, brought from another wavevector.", "These masses can depend strongly on the U, and with the same U two codes differed by a quarter in one of our tests. Real carriers in such a crystal may hop as small polarons, which are left out.", "The remaining notes are on the crystal's structure and ground state.", "In our tests on oxides, the gap in r²SCAN with a U missed measured ones by 0.5 eV on average, and was about as often too wide as too narrow.", "r²SCAN+U can choose the wrong magnetic order, or give one to a crystal that really has none."], "caution": "Some of these results are doubtful; see the notes after them.", "structure": {"cell": {"a": 8.437, "c": 8.437}, "sites": [["Mg", "1a", 0, 0, 0], ["Mg", "1c", 0.5, 0.5, 0], ["Mg", "2e", 0, 0.5, 0.5], ["Mg", "2f", 0, 0.5, 0], ["Mg", "4j", 0.2501, 0.2501, 0], ["Mg", "4k", 0.2505, 0.2505, 0.5], ["Mg", "8s", 0.251, 0, 0.249], ["Mg", "8t", 0.2496, 0.5, 0.2495], ["Mn", "1b", 0, 0, 0.5], ["V", "1d", 0.5, 0.5, 0.5], ["O", "2g", 0, 0, 0.2433], ["O", "2h", 0.5, 0.5, 0.2454], ["O", "4i", 0, 0.5, 0.2486], ["O", "4l", 0.2507, 0, 0], ["O", "4m", 0.2561, 0, 0.5], ["O", "4n", 0.2498, 0.5, 0], ["O", "4o", 0.2462, 0.5, 0.5], ["O", "8r", 0.25, 0.25, 0.2503]], "relaxed_in": "r²SCAN+U (U = 1.7 eV on Mn and 1 eV on V)", "starting_structure": "a calculated one from the Materials Project"}, "values": {"electron_mass_mₑ": 0.37, "electron_density_of_states_mass_mₑ": 0.27, "effective_density_of_conduction_states_at_300_K_per_cm3": 3.5e+18, "distance_to_the_next_conduction_band_of_its_spin_eV": 0.88, "distance_to_the_conduction_bottom_of_the_other_spin_eV": 0.04, "hole_mass_mₑ": "over 50", "hole_masses_by_direction_mₑ": {"in the ab plane": "over 50", "along c": "over 50"}, "hole_density_of_states_mass_mₑ": 22, "effective_density_of_valence_states_at_300_K_per_cm3": 2.7e+21, "distance_to_the_next_valence_band_of_its_spin_eV": 0.0, "distance_to_the_valence_top_of_the_other_spin_eV": 1.15}, "ground_state": {"method": "r²SCAN+U", "program": "dft", "energy_above_hull_meV_per_atom": 10, "magnetic_order": "ferrimagnetic", "kind_of_order_is_decided_in_this_method": false}, "notes_on_the_results": {"notes": ["Holes: 180 mₑ in the ab plane and 360 along c, with a harmonic mean of 220. Their density-of-states mass, that of one band with both spins which would hold as many carriers as all their valleys do, is 22.5 mₑ. At the edge's own wavevector, the next band of its spin lies 0.01 eV lower. Among the states within 0.1 eV of the edge, that vertical distance falls to zero. The other spin's edge lies about 1.15 eV lower.", "A check of the slopes at some points suggests that the interpolation makes the holes about 8% too heavy.", "The remaining notes are on the crystal's structure and ground state.", "The lowest calculated mixture of competing phases rests on the fitted energy of Mn, with which that metal's compounds are usually off by 0.1 eV for each of its atoms, and seldom by over 0.3. Alloys and other metal-rich compounds of Mn are left out in r²SCAN+U, and one of them might lower the mixture.", "The magnetic order is undecided, since the lowest states are too close to rank with confidence."], "on_the_method": {"known_error": "We have no test on magnets or on bands as narrow as its holes', whose masses depend strongly on the functional and the U, and whose real carriers often hop as small polarons."}}, "run_times": {"this_property": ["r²SCAN+U single point with band energies, 8 runs (64 atoms, 150 k-points, spin-polarised): from 45 s (bands at 1 k-point) to 3.8 min (bands at 160 k-points) on 16 vCPUs, summing to 17 min.", "BoltzTraP2, band interpolation and Boltzmann transport (64 atoms, 5 bands, 93 irreducible k-points): 3 s on 4 vCPUs (AMD EPYC).", "Together these used 4.6 vCPU-hours."]}}